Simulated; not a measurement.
{"property": "core-level binding energies and their shifts (XPS)", "surface": "amorphous HfO₂ with 6.7 OH per nm²", "species": "BuPO3H2 (butylphosphonic acid), after a reaction on the surface. It is split into C4H10O3P (bonded to the surface's Hf) and H (bonded to the surface's O). Within the adsorbate 1 O–H bond opened.", "structure_from": "r²SCAN+rVV10 in our DFT code relaxed it, after a search with a learned potential. That search was for the whole adsorbate and met this product on the way, so other products may lie lower, and the barrier to it wasn't calculated. In that functional it lies at -2.66 eV from the clean slab and the free adsorbate.", "series": ["Core levels of the products of the adsorption of butyl compounds, BuX, on amorphous HfO₂ with 6.7 OH per nm², changing the head group X", "Core levels of the products of the adsorption of BuPO3H2 on hydroxylated amorphous oxides, changing the oxide"], "slab": "The slab was cut from a glass that the learned potential PET-MAD-S 1.6 quenched from the melt, and that r²SCAN+rVV10 relaxed to zero stress. Its lower part is held, and carries three split water molecules. That potential placed the water, and annealed the slab, and r²SCAN+rVV10 then chose among several forms. The cell holds 2 copies of that patch, and the counts and areas in its description are for one. Here its cell has 129 O, 56 Hf, 39 H, 4 C and P in all, on 2.39 nm², which makes 0.42 of the added species per nm². This is one patch of 1.2 nm² of one glass, whose sites differ from each other and from other patches'.", "definition": "A binding energy is the energy that takes one electron out of that atom's core shell, with the other electrons relaxed and the nuclei held, as in the main line of an X-ray photoelectron spectrum (XPS). It counts from the clean face's vacuum level, with the substrate's own lines held where they are on the clean face, as spectra are aligned in practice. A measured spectrum counts from the sample's Fermi level, and so lies several eV lower, so it's the distances between the lines here, the substrate's included, that compare with one. A shift is this line less the other, so that a positive one is a higher binding energy. Its initial-state part is the change in the depth of the shell's Kohn–Sham level without a hole, and its final-state part is the rest, which is negative where the hole is better screened. Satellites, multiplets and vibrations are left out.", "method": "Plane-wave PAW DFT in VASP 6.6.1, in r²SCAN, HSE06 and PBEsol, all on that one structure, with a cutoff of 450 eV, real-space projectors, Gaussian smearing of 0.05 eV, the Γ point, and the Coulomb kernel cut off across the vacuum. The PAW files are O, Hf_sv_GW, H, C and P_GW. Each energy is the difference of two self-consistent total energies, with and without the hole (ΔSCF). The hole is spherical and has no spin, and the rest of the core is frozen. The runs have no spin. The electron leaves the slab. Our own classical correction turns the thin slab, with a hole in every cell, into a thick solid with one hole. It treats the hole as a charge in a layered dielectric (after Komsa and Pasquarello, Phys. Rev. Lett. 110, 095505, 2013), whose permittivity is the slab's own answer to a field in r²SCAN. With a hole the bands' fillings are held, with few or no empty bands, so VASP's warnings of too few bands and of their order are expected. The energy is minimised until a step gains under 3 meV, or for at most 16 steps (twice, if those still gain over 30), in PBEsol from the ground state's orbitals, and then in each other functional from the last one's. That aims at the state which grows out of the ground state, though where the hole pulls an empty level down, electrons can drift into it. Charges are Bader's, from critic2, and count the hole's own. They're only a rough guide to a shift, since a hole makes its atom's basin swell, and the border between two atoms of one element moves easily. So a species' gain of Bader electrons overstates what the hole draws from the slab, most of all where its atom is bonded to the surface. A bond here is a distance within about 0.4 Å of the sum of two covalent radii.", "scale": "The calculation gives only differences, so each functional is made to match one measured line of each element, which no shift depends on: P 2p3/2 at 137.04 eV in PH3 gas (our estimate from the 136.87 eV of Perry et al., 1974, on a later calibration); O 1s at 539.9 eV in H2O gas (as given by Ozaki et al., 2016); C 1s at 290.84 eV in CH4 gas (as given by Wang and Chong, 2025); Hf 4f7/2 at 14.2 eV from the Fermi level in hafnium (as given by the X-Ray Data Booklet), with HSE06 made to match r²SCAN on HfCl4 gas instead. ", "known_errors": "Our lab check was on OH, water and small molecules on oxides, half of them on TiO₂. r²SCAN missed 14 measured shifts between two lines of one element in one sample by 0.30 eV on average, or 11% of their mean size (HSE06 by 0.31 eV and PBEsol by 0.29 eV), and by 1.1 at most, and had the right sign in 14 of the 14 of 0.2 eV or more. It missed 4 distances between lines of unlike elements by 0.34 eV on average, or 0.16% (HSE06 by 0.26 eV and PBEsol by 0.53 eV), and by 0.5 at most. That met our own marks. It had no case like this one, with such a species on this sort of substrate, so these values' errors may be larger. A transition metal's own line in a compound is less sure: r²SCAN missed 6 measured shifts of Ti, Cr, Fe and Co between gases by 0.45 eV on average, or 18% (HSE06 by 0.30 eV). The scale of Hf is set in a metallic crystal, and carries over to other materials less well. On such scales r²SCAN's binding energies of gases were off from measurements by -0.1 to +0.1 eV for Sn, -1.2 to -0.3 eV for Ti, -1.1 to -0.3 eV for Cr, +0.3 to +0.4 eV for Fe and +0.2 to +0.9 eV for Co (at most 0.3%), and no other element was tested. A distance between such a line and another element's has that error too, and shifts between like compounds should be surer. On the molecules by which we chose the PAW files, r²SCAN's shifts differed on average from those of all-electron PySCF, whose whole core relaxes, by 0.25 eV for P (7%; 6 molecules; 0.10 eV in the final-state part alone), 0.03 eV for O (2%; 8 molecules; 0.05 eV in the final-state part alone), 0.05 eV for C (1%; 10 molecules; 0.03 eV in the final-state part alone) and 0.04 eV for Hf (2%; 3 molecules; 0.25 eV in the final-state part alone). In tests on a few insulators and semiconductors, a line moved by 0.03 eV on average and 0.16 at most with the holes twice as far apart, at the same coverage (21 holes, in PBEsol); by 0.03 eV on average and 0.10 at most with a thicker slab (9 holes, in PBEsol); by 0.01 eV on average and 0.08 at most with a finer k-mesh (15 holes, in PBEsol); by 0.03 eV on average and 0.13 at most with a cutoff of 600 eV and exact projectors (9 holes, in r²SCAN). Between our thin slabs of one compound, the distance of the substrate's own lines from each other varies by up to about 0.4 eV (0.7 in SrTiO₃). No shift of a surface species from a free molecule was checked against measurements, and such a one also has the error of the face's vacuum level. The lines are for this coverage, and include the field of the species in the other cells. In three PBEsol tests outside metals, a quarter of the coverage moved a line by 0.14 to 0.37 eV, or 14 to 27% of the species' change to the vacuum level. A line also depends on its structure: bonds 0.02 Å shorter moved one molecule's Hf 4f by 0.22 eV.", "substrate": {"about": "Its own lines are of a hole on one atom near the clean slab's middle, which is only 6 Å under its outermost atoms, moved by their initial-state shifts to the mean of that element's atoms there.", "binding_energy_eV": {"Hf 4f7/2": {"r²SCAN": 20.53, "HSE06": 20.5, "PBEsol": 20.19}, "O 1s": {"r²SCAN": 534.35, "HSE06": 534.35, "PBEsol": 534.51}}, "standard_deviation_of_those_atoms'_levels_in_r²SCAN_eV": {"Hf": 0.2, "O": 0.3}, "electronic_permittivity_in_the_slab's_middle_in_r²SCAN": 4.4, "change_of_the_vacuum_level_from_the_clean_face's_in_r²SCAN_eV": 0.07}, "lines": [{"line": "P 2p3/2", "atom": "P1", "which_is": "P in C4H10O3P, bonded to 3 O and C", "atoms_like_it_with_itself": 1, "bond_lengths_ang": {"O": [1.52, 1.54, 1.56], "C": [1.79]}, "height_over_the_clean_face's_outermost_heavy_atom_ang": 0.1, "binding_energy_eV": {"r²SCAN": 137.52, "HSE06": 137.61, "PBEsol": 137.27}, "shifts": [{"from": "free BuPO3H2's P bonded to 3 O and C", "eV": {"r²SCAN": -1.73, "HSE06": -1.75, "PBEsol": -1.76}, "initial-state_part_in_r²SCAN_eV": -0.47, "final-state_part_in_r²SCAN_eV": -1.26}], "in_r²SCAN": {"bader_charge_without_and_with_the_hole_e": [3.51, 2.85], "species'_gain_of_bader_electrons_with_the_hole": 0.18, "correction_for_the_hole's_images_already_included_eV": 1.67}}, {"line": "O 1s", "atom": "O2", "which_is": "O in C4H10O3P, bonded to P, and to Hf of the surface", "atoms_like_it_with_itself": 1, "bond_lengths_ang": {"P": [1.54], "surface Hf": [2.06]}, "height_over_the_clean_face's_outermost_heavy_atom_ang": -1.1, "binding_energy_eV": {"r²SCAN": 535.77, "HSE06": 535.74, "PBEsol": 535.8}, "shifts": [{"from": "the substrate's own line", "eV": {"r²SCAN": 1.42, "HSE06": 1.39, "PBEsol": 1.29}, "initial-state_part_in_r²SCAN_eV": 0.42, "final-state_part_in_r²SCAN_eV": 1.0}, {"from": "free BuPO3H2's O bonded to P", "eV": {"r²SCAN": -0.95, "HSE06": -0.96, "PBEsol": -1.02}, "initial-state_part_in_r²SCAN_eV": 0.53, "final-state_part_in_r²SCAN_eV": -1.48}], "in_r²SCAN": {"bader_charge_without_and_with_the_hole_e": [-1.48, -0.84], "species'_gain_of_bader_electrons_with_the_hole": 0.21, "correction_for_the_hole's_images_already_included_eV": 1.59}}, {"line": "C 1s", "atom": "C3", "which_is": "C in C4H10O3P, bonded to 2 H, C and P", "atoms_like_it_with_itself": 1, "bond_lengths_ang": {"H": [1.09, 1.1], "C": [1.53], "P": [1.79]}, "height_over_the_clean_face's_outermost_heavy_atom_ang": 0.7, "binding_energy_eV": {"r²SCAN": 289.47, "HSE06": 289.53, "PBEsol": 289.49}, "shifts": [{"from": "free BuPO3H2's C bonded to 2 H, C and P", "eV": {"r²SCAN": -1.38, "HSE06": -1.38, "PBEsol": -1.42}, "initial-state_part_in_r²SCAN_eV": -0.39, "final-state_part_in_r²SCAN_eV": -0.99}], "in_r²SCAN": {"bader_charge_without_and_with_the_hole_e": [-0.65, -1.37], "species'_gain_of_bader_electrons_with_the_hole": 0.12, "correction_for_the_hole's_images_already_included_eV": 1.74}}, {"line": "O 1s", "atom": "O4", "which_is": "O in C4H10O3P, bonded to P", "atoms_like_it_with_itself": 1, "bond_lengths_ang": {"P": [1.52]}, "hydrogen_bonds": ["accepted from O, 1.60 Å from the H", "accepted from O, 1.67 Å from the H"], "height_over_the_clean_face's_outermost_heavy_atom_ang": -0.4, "binding_energy_eV": {"r²SCAN": 535.45, "HSE06": 535.41, "PBEsol": 535.54}, "shifts": [{"from": "the substrate's own line", "eV": {"r²SCAN": 1.1, "HSE06": 1.06, "PBEsol": 1.03}, "initial-state_part_in_r²SCAN_eV": 0.02, "final-state_part_in_r²SCAN_eV": 1.08}, {"from": "free BuPO3H2's O bonded to P", "eV": {"r²SCAN": -1.27, "HSE06": -1.29, "PBEsol": -1.28}, "initial-state_part_in_r²SCAN_eV": 0.12, "final-state_part_in_r²SCAN_eV": -1.39}], "in_r²SCAN": {"bader_charge_without_and_with_the_hole_e": [-1.5, -0.85], "species'_gain_of_bader_electrons_with_the_hole": 0.19, "correction_for_the_hole's_images_already_included_eV": 1.64}}, {"line": "O 1s", "atom": "O5", "which_is": "O in C4H10O3P, bonded to H and P", "atoms_like_it_with_itself": 1, "bond_lengths_ang": {"H": [1.02], "P": [1.56]}, "hydrogen_bonds": ["donated to O, 1.57 Å from the H"], "height_over_the_clean_face's_outermost_heavy_atom_ang": 1.2, "binding_energy_eV": {"r²SCAN": 536.97, "HSE06": 536.96, "PBEsol": 536.95}, "shifts": [{"from": "the substrate's own line", "eV": {"r²SCAN": 2.62, "HSE06": 2.61, "PBEsol": 2.43}, "initial-state_part_in_r²SCAN_eV": 0.93, "final-state_part_in_r²SCAN_eV": 1.69}, {"from": "free BuPO3H2's O bonded to H and P", "eV": {"r²SCAN": -2.51, "HSE06": -2.51, "PBEsol": -2.5}, "initial-state_part_in_r²SCAN_eV": -1.14, "final-state_part_in_r²SCAN_eV": -1.37}], "in_r²SCAN": {"bader_charge_without_and_with_the_hole_e": [-1.49, -0.86], "species'_gain_of_bader_electrons_with_the_hole": 0.19, "correction_for_the_hole's_images_already_included_eV": 1.73}}, {"line": "C 1s", "atom": "C6", "which_is": "C in C4H10O3P, bonded to 3 H and C", "atoms_like_it_with_itself": 1, "bond_lengths_ang": {"H": [1.09, 1.09, 1.09], "C": [1.53]}, "height_over_the_clean_face's_outermost_heavy_atom_ang": 0.5, "binding_energy_eV": {"r²SCAN": 289.56, "HSE06": 289.59, "PBEsol": 289.53}, "shifts": [{"from": "free BuPO3H2's C bonded to 3 H and C", "eV": {"r²SCAN": -1.07, "HSE06": -1.04, "PBEsol": -1.13}, "initial-state_part_in_r²SCAN_eV": -0.11, "final-state_part_in_r²SCAN_eV": -0.96}], "in_r²SCAN": {"bader_charge_without_and_with_the_hole_e": [-0.03, -1.11], "species'_gain_of_bader_electrons_with_the_hole": 0.05, "correction_for_the_hole's_images_already_included_eV": 1.76}}, {"line": "C 1s", "atom": "C7", "which_is": "C in C4H10O3P, bonded to 2 H and 2 C", "atoms_like_it_with_itself": 2, "bond_lengths_ang": {"H": [1.09, 1.1], "C": [1.53, 1.53]}, "height_over_the_clean_face's_outermost_heavy_atom_ang": 1.7, "binding_energy_eV": {"r²SCAN": 289.8, "HSE06": 289.85, "PBEsol": 289.82}, "shifts": [{"from": "free BuPO3H2's C bonded to 2 H and 2 C (the mean of 2 such atoms, at 290.74 eV in r²SCAN, which lie from 290.71 to 290.77)", "eV": {"r²SCAN": -0.94, "HSE06": -0.93, "PBEsol": -0.97}, "initial-state_part_in_r²SCAN_eV": -0.22, "final-state_part_in_r²SCAN_eV": -0.72}], "in_r²SCAN": {"bader_charge_without_and_with_the_hole_e": [0.04, -1.04], "species'_gain_of_bader_electrons_with_the_hole": 0.07, "range_of_the_like_atoms'_initial-state_shifts_from_this_one_eV": [0.0, 0.06], "correction_for_the_hole's_images_already_included_eV": 1.85}}, {"line": "Hf 4f7/2", "atom": "Hf8", "which_is": "surface Hf bonded to 6 O, and to O of the species", "atoms_like_it_with_itself": 1, "bond_lengths_ang": {"O": [2.06, 2.08, 2.15, 2.21, 2.26, 2.28], "species O": [2.06]}, "height_over_the_clean_face's_outermost_heavy_atom_ang": -3.1, "binding_energy_eV": {"r²SCAN": 21.03, "HSE06": 21.03, "PBEsol": 20.65}, "shifts": [{"from": "the substrate's own line", "eV": {"r²SCAN": 0.51, "HSE06": 0.54, "PBEsol": 0.46}, "initial-state_part_in_r²SCAN_eV": 0.39, "final-state_part_in_r²SCAN_eV": 0.12}], "in_r²SCAN": {"bader_charge_without_and_with_the_hole_e": [2.7, 2.85], "correction_for_the_hole's_images_already_included_eV": 1.43}}, {"line": "O 1s", "atom": "O9", "which_is": "surface O bonded to 2 H and Hf", "atoms_like_it_with_itself": 1, "bond_lengths_ang": {"H": [0.98, 0.99], "Hf": [2.28]}, "hydrogen_bonds": ["donated to O, 1.80 Å from the H", "donated to O, 1.67 Å from the H"], "height_over_the_clean_face's_outermost_heavy_atom_ang": -2.9, "binding_energy_eV": {"r²SCAN": 536.91, "HSE06": 536.89, "PBEsol": 536.8}, "shifts": [{"from": "the substrate's own line", "eV": {"r²SCAN": 2.56, "HSE06": 2.55, "PBEsol": 2.29}, "initial-state_part_in_r²SCAN_eV": 1.08, "final-state_part_in_r²SCAN_eV": 1.48}], "in_r²SCAN": {"bader_charge_without_and_with_the_hole_e": [-1.36, -0.87], "correction_for_the_hole's_images_already_included_eV": 1.46}}], "agreement_of_the_functionals": {"shifts_whose_sign_they_agree_on": 12, "shifts_whose_sign_they_disagree_on": 0, "their_mean_span": "0.09 eV, or 6% of the shifts' mean size"}, "clean_face's_top_atoms'_binding_energies_in_r²SCAN_eV": ["O bonded to H and 2 Hf, 2.6 Å deep: 535.39", "O bonded to H and 2 Hf, 1.3 Å deep: 536.52", "Hf bonded to 6 O, 3.3 Å deep: 20.79", "O bonded to H and Hf, 1.5 Å deep: 535.20", "Hf bonded to 7 O, 3.3 Å deep: 20.74", "O bonded to 3 Hf, 3.4 Å deep: 534.43", "O bonded to 4 Hf, 3.5 Å deep: 533.94", "O bonded to 4 Hf, 3.2 Å deep: 534.44"], "structure": {"about": "In Å, with z along the outward normal. The atoms with lines are numbered, and the rest of the species and the slab's nearest atoms follow.", "cell_ang": [[15.247, 0.0, 0.0], [-0.319, 15.674, 0.0], [0.0, 0.0, 26.0]], "atoms": ["P1 0.00 0.00 0.00", "O2 -0.18 -1.03 -1.12", "C3 1.67 -0.22 0.62", "O4 -0.20 1.42 -0.50", "O5 -0.98 -0.35 1.17", "C6 4.52 1.07 0.41", "C7 3.73 0.82 1.69", "Hf8 -0.44 -1.34 -3.14", "O9 -0.82 0.90 -2.99", "C 2.21 0.91 1.50", "H 4.34 0.31 -0.35", "H 4.26 2.04 -0.03", "H 5.60 1.08 0.61", "H 4.02 1.56 2.44", "H 3.99 -0.15 2.10", "H 1.71 0.88 2.47", "H 1.96 1.87 1.04", "H 2.27 -0.32 -0.29", "H 1.72 -1.19 1.13", "H -1.94 -0.36 0.84", "H -1.46 1.43 -3.51", "H -0.75 1.27 -2.07", "O -3.39 -0.43 0.23", "H 1.07 2.04 -1.24", "H -3.86 -0.97 0.86", "O -0.71 -0.79 -5.11", "O 1.15 -2.68 -2.99", "O -2.51 -1.30 -2.60", "O -1.19 -3.33 -3.75", "O 1.48 -0.27 -3.68", "H -2.89 -1.52 -3.53", "O 1.82 2.45 -1.77", "O -2.45 2.72 -4.27", "O 3.91 -0.20 -3.13", "H -3.14 1.83 -0.58", "O -3.56 1.60 -1.41", "Hf 0.51 -4.40 -3.97", "Hf 1.02 0.09 -5.78", "Hf -4.16 -0.51 -1.70", "H 2.99 5.17 -0.11", "O -0.55 4.51 -1.85", "O -3.32 -1.90 -4.90", "O 1.79 1.82 -5.04", "Hf 2.89 -1.92 -3.80"]}, "run_times": ["the ground state of a slab in VASP, in PBEsol and then r²SCAN and then HSE06, with its answer to a field (229 atoms): 12,167 s on 16 vCPUs (Intel Xeon).", "a core hole of a slab in VASP, in PBEsol and then r²SCAN and then HSE06, 9 runs (229 atoms): 9,753 to 12,686 s each on 16 vCPUs (AMD EPYC, Intel Xeon)."]}